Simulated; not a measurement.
{"formula": "BaRh2Al3", "space_group": "Cmcm", "property": "orbital make-up of the electronic states", "method": {"name": "r²SCAN, with Löwdin's projections of the states", "program": "our DFT code", "known_error": "In our tests on 61 crystals, our DFT code and VASP agreed within 0.05 eV on a centre and 1 point on a share nine times in ten, but another choice of orbitals often changes a share by 10 to 60% of itself, and typically moves a centre by 0.1 eV, or by 0.3 for an early metal's d and 0.7 for a metal's p."}, "notes": ["Our DFT code projects the states on free atoms' orbitals, made orthogonal by Löwdin's method, and our own script averages over energy, so counts and shares are approximate.", "A shell's centre is the mean energy of the middle 80% of its filled states, over all its element's atoms, and its marks are the means around their 10% and 90% points. Its count includes its share of the bonds, so a formally empty shell has one too.", "Energies are from the Fermi level, and states are counted down to −12 eV, or −17 for Ba 5p and Al 3p. A shell may have gaps between its marks, so its centre is a mean and needn't be a level. Weight in a distant band can pull a mark far out, and the centre too.", "Densities of states are of both spins, and are converged to about 5%, except beside narrow peaks and in dips. Those at the Fermi level are averaged over about 0.1 eV, so beside a steep edge they take in its tail.", "The rest of the states lies in shells that aren't named, such as most elements' outer s, or in no orbital, as between the atoms. Most metals' empty p shells aren't projected on, so their neighbours' counts and shares take in part of that weight.", "The empty d shell of Ba is projected on for the shares, and not for the counts.", "The d shell of Ba is wide enough to take in part of the neighbours' states, so its weight at the Fermi level can be too high.", "These states are calculated without spin–orbit coupling, which would split Ba 5p."], "structure": {"cell": {"a": 10.908, "b": 7.659, "c": 5.644}, "sites": [["Ba", "4c", 0, 0.1405, 0.25], ["Rh", "8e", 0.3125, 0, 0], ["Al", "4c", 0, 0.5727, 0.25], ["Al", "8g", 0.2085, 0.7753, 0.25]], "relaxed_in": "r²SCAN", "starting_structure": "a calculated one from the Alexandria database"}, "values": {"filled_shells": {"Ba 5p": {"electrons_per_atom": 5.9, "centre_eV": -13.67, "lower_mark_eV": -14.3, "upper_mark_eV": -12.6}, "Rh 4d": {"electrons_per_atom": 8.5, "centre_eV": -2.68, "lower_mark_eV": -4.5, "upper_mark_eV": -1.2}, "Al 3p": {"electrons_per_atom": 2.2, "centre_eV": -2.93, "lower_mark_eV": -6.7, "upper_mark_eV": -0.4}}, "states_at_the_fermi_level_per_eV_per_atom": 0.43, "mean_states_per_eV_per_atom_in_ranges_from_the_fermi_level": {"−1.5 to 0 eV": 0.61, "−0.3 to 0 eV": 0.45, "0 to 0.3 eV": 0.4, "0 to 1.5 eV": 0.39}, "shares_at_the_fermi_level_percent": {"Al 3p": 39, "Rh 4d": 30, "Ba 5d": 21, "the rest": 11}, "states_at_the_fermi_level_per_eV_per_atom_of_its_element": {"Ba 5d": 0.54, "Rh 4d": 0.38, "Al 3p": 0.34}}, "ground_state": {"method": "r²SCAN", "program": "our DFT code", "energy_above_hull_meV_per_atom": 67, "magnetic_order": "none"}, "notes_on_the_results": {"notes": ["Within 1.5 eV of the Fermi level the density of states, per eV and atom and averaged over about 0.1 eV, is highest (0.98) at −1.25 eV. Within 1.5 eV of the Fermi level it is lowest (0.28) at +0.95 eV."]}, "run_times": {"this_property": ["Our DFT code, r²SCAN single point with density of states, 2 runs (12 atoms, 252 k-points, 1,452-point k-mesh for the density of states): 31 to 32 s each on 16 vCPUs (AMD EPYC).", "Of these, the runs added for the analysis of the shells (methods run: r²SCAN) used 8.3 vCPU-minutes.", "Of these, the runs added for the analysis of the Fermi level (methods run: r²SCAN) used 8.5 vCPU-minutes.", "A calculation may also rest on runs that weren't added for it."]}}